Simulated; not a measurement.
{"formula": "Ti2MoRu", "space_group": "P4/mmm", "property": "relaxed structure and formation energy", "method": {"name": "r²SCAN", "program": "dft", "known_error": "On alloys and other crystals with few anions or none in our tests, it missed measured formation enthalpies by 0.05 eV per atom and volumes by 1.5% on average. Its competing phases and elements may have used any of our builds. Put on one zero, their energies agreed within 0.13 meV per atom in nine of ten, but about one magnetic run in fifty ended in another state."}, "notes": ["A learned potential took the relaxation's first steps, and DFT finished it. No distortion of lower symmetry was looked for, except any that an order of spins or orbitals brings, so the crystal may be unstable against one.", "The hull is built from a list of measured and predicted phases of these elements, in the same method. Most of those were relaxed by a learned potential and then loosely by DFT, which in a few left the potential's cell as it was.", "In our tests the cohesive energies of 22 transition metals missed by 0.4 eV per atom on average, and a compound carries its elements' errors in proportion.", "The states at the Fermi level are averaged over about 0.1 eV.", "The formation energy is relative to ω-Ti (lower in r²SCAN than its usual form), bcc Mo and hcp Ru.", "Our list of phases has no other structure of this formula, so none was compared."], "structure": {"cell": {"a": 3.09, "c": 6.301}, "sites": [["Ti", "2g", 0, 0, 0.2569], ["Mo", "1c", 0.5, 0.5, 0], ["Ru", "1d", 0.5, 0.5, 0.5]], "relaxed_in": "r²SCAN", "before_relaxation": {"source": "a calculated one from the Alexandria database", "space_group": "P4/mmm", "cell": {"a": 3.105, "c": 6.324}, "sites": [["Ti", "2g", 0, 0, 0.2563], ["Mo", "1c", 0.5, 0.5, 0], ["Ru", "1d", 0.5, 0.5, 0.5]]}}, "values": {"formation_energy_eV_per_atom": -0.436, "energy_above_hull_meV_per_atom": 61, "cohesive_energy_eV_per_atom": 5.76, "band_gap_eV": 0.0, "states_at_fermi_level_per_eV_per_atom": 0.73, "unenhanced_sommerfeld_coefficient_mJ_per_K2_per_mol_of_atoms": 1.71, "density_g_per_cm3": 8.08, "volume_Å3_per_atom": 15.04, "magnetic_order": "none", "dimensions_of_bonding": 3, "is_polar": false, "nearest_neighbours_Å": {"Ti–Ru": 2.67, "Ti–Mo": 2.72}, "neighbours": {"Ti": "4 Ru at 2.67 Å, 4 Mo at 2.72 Å and 6 Ti (1 at 3.06, 4 at 3.09 and 1 at 3.24 Å)", "Mo": "8 Ti at 2.72 Å, 4 Mo at 3.09 Å and 2 Ru at 3.15 Å", "Ru": "8 Ti at 2.67 Å, 4 Ru at 3.09 Å and 2 Mo at 3.15 Å"}, "lowest_mixture_of_other_formulas": [{"formula": "Ti2Mo2Ru", "space_group": "I4/mmm", "share_of_atoms": 0.625, "formation_energy_eV_per_atom": -0.451, "structure_is_by_analogy": true}, {"formula": "Ti3Ru2", "space_group": "I4/mmm", "share_of_atoms": 0.25, "formation_energy_eV_per_atom": -0.688, "structure_is_from": "our own calculations"}, {"formula": "Ti4Ru", "space_group": "R-3m", "share_of_atoms": 0.125, "formation_energy_eV_per_atom": -0.348, "structure_is_by_analogy": true}], "energy_above_that_mixture_meV_per_atom": 61}, "notes_on_the_results": {"notes": ["No lower state came from starting with parallel or opposed spins."]}, "run_times": {"relaxation_and_ground_state": ["The learned potential PET-MAD, first guess at the structure, which DFT may not use (4 atoms): 12 s on 4 vCPUs (AMD EPYC).", "r²SCAN single point, 9 runs: from 6 s (4 atoms, 512 k-points, light settings) to 20 s (8 atoms, 256 k-points, spin-polarised, light settings) on 4 vCPUs (AMD EPYC), summing to 94 s.", "r²SCAN relaxation (4 atoms, 576 k-points, 5 steps): 10 s on 4 vCPUs (AMD EPYC).", "r²SCAN relaxation (4 atoms, 3,388 k-points, 5 steps): 11 s on 16 vCPUs (AMD EPYC).", "r²SCAN single point with band energies (4 atoms, 810 k-points, bands at 325 k-points): 8 s on 4 vCPUs (AMD EPYC).", "Together these used 11 vCPU-minutes."]}}